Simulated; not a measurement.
{"formula": "KAg2F4", "space_group": "C2/c", "property": "relaxed structure and formation energy", "method": {"name": "r²SCAN", "program": "dft", "known_error": "On oxides and halides in our tests, it missed measured formation enthalpies by 0.07 eV per atom and volumes by 1% on average. Its competing phases and elements may have used any of our builds. Put on one zero, their energies agreed within 0.13 meV per atom in nine of ten, but about one magnetic run in fifty ended in another state."}, "notes": ["A learned potential took the relaxation's first steps, and DFT finished it. No distortion of lower symmetry was looked for, except any that an order of spins or orbitals brings, so the crystal may be unstable against one.", "The hull is built from a list of measured and predicted phases of these elements, in the same method. Most of those were relaxed by a learned potential and then loosely by DFT, which in a few left the potential's cell as it was.", "In our tests the cohesive energies of 22 transition metals missed by 0.4 eV per atom on average, and a compound carries its elements' errors in proportion.", "A label such as Ag1 counts that element's sites, in the structure's order.", "The formation energy is relative to bcc K, fcc Ag and F₂ molecules.", "Its gap is called direct or indirect in the zone of the magnetic cell, which is twice as large as the crystal's primitive cell and folds its bands.", "r²SCAN can choose the wrong magnetic order, or give one to a crystal that really has none."], "caution": "Some of these results are doubtful; see the notes after them.", "values": {"formation_energy_eV_per_atom": -1.765, "energy_above_hull_meV_per_atom": 26, "cohesive_energy_eV_per_atom": 3.21, "band_gap_eV": 0.46, "gap_is_direct": false, "least_direct_gap_eV": 0.49, "density_g_per_cm3": 4.82, "volume_Å3_per_atom": 16.27, "magnetic_order": "antiferromagnetic", "kind_of_order_is_decided_in_this_method": false, "net_moment_μB_per_formula_unit": 0.0, "dimensions_of_bonding": 3, "is_polar": false, "nearest_neighbours_Å": {"Ag–F": 2.08, "K–F": 2.73}, "neighbours": {"K": "8 F (2 at 2.73, 4 at 2.74 and 2 at 2.80 Å)", "Ag1": "4 F (2 at 2.28 and 2 at 2.29 Å) and 2 Ag at 3.03 Å [AgF₄ square]", "Ag2": "4 F (2 at 2.08 and 2 at 2.10 Å) [AgF₄ square]", "F1": "2 Ag at 2.08 and 2.29 Å (113° apart) and 2 K at 2.73 and 2.80 Å", "F2": "2 Ag at 2.10 and 2.28 Å (111° apart) and 2 K at 2.74 Å"}, "shortest_distances_of_other_pairs_Å": {"K–Ag": 3.72}, "lowest_mixture_of_other_formulas": [{"formula": "KAgF3", "space_group": "Pnma", "share_of_atoms": 0.714, "formation_energy_eV_per_atom": -2.045, "structure_is_from": "the Materials Project"}, {"formula": "AgF", "space_group": "P6_3/mmc", "share_of_atoms": 0.286, "formation_energy_eV_per_atom": -1.159, "structure_is_from": "our own calculations"}], "energy_above_that_mixture_meV_per_atom": 26}, "structure": {"cell": {"a": 8.832, "b": 11.459, "c": 6.061, "beta": 132.05}, "sites": [["K", "4e", 0, 0.3794, 0.25], ["Ag", "4a", 0, 0, 0], ["Ag", "4c", 0.25, 0.25, 0], ["F", "8f", 0.1315, 0.1837, 0.5911], ["F", "8f", 0.2038, 0.4203, 0.8367]], "relaxed_in": "r²SCAN", "before_relaxation": {"source": "a calculated one from the Alexandria database", "space_group": "I4_1/a", "origin_choice": 2, "cell": {"a": 6.534, "c": 11.609}, "sites": [["K", "4a", 0, 0.25, 0.125], ["Ag", "8d", 0, 0, 0.5], ["F", "16f", 0.1363, 0.0361, 0.3269]]}}, "notes_on_the_results": {"notes": ["As its structure relaxed, its spins took another pattern, or gathered on other atoms, than in any order that was first compared. In most such crystals with a gap, another of our runs found a state with parallel spins that lay nearly as low, or lower. So its lead over parallel spins may not measure their coupling, and the kind of order isn't decided.", "The crystal's relaxation began in space group I4_1/a with 14 atoms in the primitive cell, and didn't keep that symmetry.", "Through its 4 F, each Ag shares corners with 4 Ag (Ag–F–Ag 111 to 113°). That count leaves out K.", "Another structure of this formula, one built by analogy in space group P2_1/m, lies 10 meV per atom below the crystal. That structure has a formation energy of −1.775 eV per atom and 15.6 Å³ per atom, and is listed with 14 atoms in its primitive cell. On its own mesh of k-points, that structure's gap is zero in r²SCAN (a full calculation may find another magnetic order, and a gap that differs by about 1 eV).", "The AgF in the mixture lies 20 meV per atom below a measured form, which is in space group Fm-3m (COD 9008598).", "Against the structure on which the magnetic orders were first compared, the lowest one's relaxation strains the crystal by up to 4.1% and shifts atoms by up to 0.09 Å.", "Without a U, the gap in r²SCAN of a compound with moments on an open d shell can be several times too narrow."]}, "run_times": {"relaxation_and_ground_state": ["The learned potential PET-MAD, first guess at the structure, which DFT may not use (14 atoms): 10 s on 4 vCPUs (Intel Xeon).", "r²SCAN single point, 3 runs (14 atoms): from 11 s (36 k-points, spin-polarised) to 25 s (128 k-points, spin-polarised, light settings) on 4 vCPUs (Intel Xeon), summing to 52 s.", "r²SCAN single point, 11 runs (spin-polarised): from 7 s (28 atoms, 64 k-points, light settings) to 1.7 min (28 atoms, 216 k-points) on 16 vCPUs, summing to 5.0 min.", "r²SCAN relaxation, 2 runs (spin-polarised): 8 s (14 atoms, 200 k-points, 5 steps) and 62 s (28 atoms, 100 k-points, 13 steps) on 16 vCPUs (AMD EPYC).", "r²SCAN single point with band energies, 2 runs (28 atoms, 216 k-points, spin-polarised): 52 s (bands at 41 k-points) and 3.7 min (bands at 79 k-points) on 16 vCPUs.", "Together these used 3.0 vCPU-hours."]}}